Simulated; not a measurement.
{"formula": "KF", "space_group": "Fm-3m", "property": "a first look at the mean thermal expansion and, from orthorhombic up, each axis's", "method": {"name": "quasi-harmonic phonons in a learned potential, starting from the crystal as relaxed in r²SCAN", "program": "the learned potential PET-OMAD", "settings": {"potential": "PET-OMAD"}, "run_in": "PET-OMAD", "by_quantity": ["bulk modulus: PET-OMAD, Reuss's bound at 300 K, on a structure that the potential relaxed and DFT didn't", "Grüneisen parameter, linear thermal expansion: PET-OMAD, quasi-harmonic to first order, on a structure that the potential relaxed and DFT didn't, at 300 K", "heat capacity: PET-OMAD, quasi-harmonic to first order, at constant pressure, on a structure that the potential relaxed and DFT didn't, at 300 K"], "in_general": "The potential, not DFT, relaxes the crystal, whose phonons are calculated with it pulled and pushed. Grüneisen's relation gives the expansion, at the volume of 0 K. A potential's phonons can change erratically with strain. Which axis expands most is often wrong. The potential gives the forces and stresses. Our own scripts relax the crystal and take its compliance and force constants by finite differences, phonopy interpolates those, and the scripts sum over the modes.", "caveats": ["This first-order formula was chosen here over the full quasi-harmonic one because it matched measured expansions better, and this crystal may have been among those compared."]}, "structure": {"cell": {"a": 5.318}, "sites": [["K", "4a", 0, 0, 0], ["F", "4b", 0.5, 0.5, 0.5]], "relaxed_in": "r²SCAN", "starting_structure": "a measured one from the Crystallography Open Database"}, "values": {"mean_linear_thermal_expansion_at_300_K_by_a_learned_potential_in_10⁻⁶/K": 38.5, "mean_linear_thermal_expansion_from_300_to_1000_K_by_a_learned_potential_in_10⁻⁶/K": null, "mean_Grüneisen_parameter_at_300_K_by_a_learned_potential": 1.67, "thermal_pressure_coefficient_at_300_K_by_a_learned_potential_in_MPa/K": 3.48, "Reuss_bulk_modulus_at_300_K_by_a_learned_potential_in_GPa": "26.8 (and 32.0 at 0 K without vibrations)", "heat_capacity_at_constant_pressure_at_300_K_by_a_learned_potential_in_J/(K·mol_of_atoms)": 25.1, "thermal_expansion_along_a_at_300_K_by_a_learned_potential_in_10⁻⁶/K": 38.5, "thermal_expansion_along_b_at_300_K_by_a_learned_potential_in_10⁻⁶/K": 38.5, "thermal_expansion_along_c_at_300_K_by_a_learned_potential_in_10⁻⁶/K": 38.5}, "notes_on_the_results": {"notes": ["Thermal expansion, quasi-harmonic to first order, in the learned potential PET-OMAD, which learned PBEsol. The potential itself relaxed the crystal, to 18.77 Å³ per atom, and every value here is for that structure, which DFT didn't relax. The phonons are on a dense mesh, with the crystal pulled and pushed a little. It leaves out electrons, spins, defects, melting and other changes of phase, and any anharmonicity beyond the modes' shift with strain.", "At 300 K the mean linear coefficient is 38.5 × 10⁻⁶/K. The mean coefficient is 26.5 at 100 K, 36.1 at 200 K, 39.3 at 400 K and 39.8 at 500 K. By 700 K its mean length has changed by over 1.7%, beyond which this first-order theory isn't trusted. At face value, and if the crystal stays solid, it gives an average of 39.9 from 300 to 1000 K, which isn't counted as a result. The modes and the stiffness are kept as at 0 K, so a real crystal's coefficient usually rises further when hot.", "At 300 K the coefficient is the mean Grüneisen parameter, 1.67, times the heat capacity, 2.08 J/(K cm³), over three times the bulk modulus, 30.1 GPa by Reuss's bound, all at the volume that zero-point motion gives at 0 K. The first two multiply to the thermal pressure coefficient, by which the pressure rises at fixed volume: 3.48 MPa/K.", "The lowest third of the modes, at 95 cm⁻¹ on average and with 83% of their kinetic energy on K, have a Grüneisen parameter of 1.20, and add 9.5 × 10⁻⁶/K to the mean coefficient. For the middle third (158 cm⁻¹, 52% on F) those are 1.92 and 14.7, and for the highest (207 cm⁻¹, 81% on F) 1.92 and 14.2.", "Zero-point motion changes the static crystal's volume by +1.37%, and warming to 300 K by a further +2.47%. That takes the bulk modulus from the static crystal's 32.0 GPa to 26.8. The heat capacity at 300 K is 23.7 J/(K·mol of atoms) at constant volume, and 25.1 at constant pressure."]}, "run_times": {"this_calculation": ["The learned potential PET-OMAD, relaxation (2 atoms): 9 s on 4 vCPUs (AMD EPYC).", "The learned potential PET-OMAD, relaxation, and quasi-harmonic phonons in supercells (2-atom unit cell): 23 s on 4 vCPUs (AMD EPYC).", "Together these used 2.1 vCPU-minutes."]}}